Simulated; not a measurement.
{"formula": "LiZn", "space_group": "Fd-3m", "property": "plasma frequency and Fermi velocity", "method": {"name": "r²SCAN", "program": "The DFT code and BoltzTraP2 26.3.1", "known_error": "In our tests on 28 metals, its plasma frequencies missed the measured ones by 13% in the median and were mostly too high, most of all in the magnets Fe and FeSn, at 1.7 and 2.6 times the measured."}, "notes": ["BoltzTraP2 interpolated the bands from 120 irreducible k-points. The sums over the Fermi surface are at 300 K, without spin–orbit coupling. The plasma frequency is Drude's, unscreened. All electrons are taken to have one mean free path λ, which isn't calculated. Correlations that make electrons heavier are left out."], "caution": "The crystal's structure or ground state is in some doubt; see the notes after the results.", "structure": {"origin_choice": 2, "cell": {"a": 6.095}, "sites": [["Li", "8a", 0.125, 0.125, 0.125], ["Zn", "8b", 0.375, 0.375, 0.375]], "relaxed_in": "r²SCAN", "starting_structure": "a measured one from the Crystallography Open Database"}, "values": {"plasma_frequency_eV": 8.09, "rms_fermi_velocity_1e5_m_per_s": 11.0, "resistivity_times_mean_free_path_1e-16_ohm_m2": 8.47}, "ground_state": {"method": "r²SCAN", "program": "dft", "energy_above_hull_meV_per_atom": 0, "magnetic_order": "none"}, "notes_on_the_results": {"notes": ["The remaining notes are on the crystal's structure and ground state.", "Its volume ends 7% smaller than in the measured structure from which it began, which is beyond the usual error.", "Learned potentials relaxed some other structures of this formula and put them higher, and DFT didn't calculate them, so one may still be lower."]}, "run_times": {"this_property": ["r²SCAN single point with band energies, 3 runs (4 atoms, 9×9×9 k-mesh): from 5 s (bands at 56 k-points) to 6 s (bands at 120 k-points) on 4 vCPUs (AMD EPYC), summing to 16 s.", "BoltzTraP2, band interpolation and Boltzmann transport, 2 runs (4 atoms, 3 bands): 5 s (120 irreducible k-points) and 6 s (56 irreducible k-points) on 4 vCPUs (AMD EPYC).", "Together these used 1.8 vCPU-minutes."]}}